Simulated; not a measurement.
{"formula": "Co2P2O7", "space_group": "P-1", "property": "refractive index and optical absorption", "method": {"name": "r²SCAN+U by independent particles, moved to HSE06's gap, without excitons, local fields, phonons or spin–orbit coupling", "program": "dft", "known_error": "We have no test on magnets, and in our tests on 54 other crystals with direct gaps over 1.2 eV, it missed the refractive index measured below the gap by 3% on average."}, "notes": ["In a magnet one shift for all transitions is crude, and those within an ion's own shell, which colour many such crystals, are missing.", "The onsets share the error of HSE06's gap. In our tests on 44 magnetic insulators of 3d metals, HSE06 missed the measured gap, mostly an edge of absorption, by 0.7 eV on average, and was usually too wide.", "The remaining notes are on the crystal's structure and ground state.", "The crystal's structure is within 0.1 Å of space group C2/m.", "In our tests on oxides, the gap in r²SCAN with a U missed measured ones by 0.5 eV on average, and was about as often too wide as too narrow.", "r²SCAN+U can choose the wrong magnetic order, or give one to a crystal that really has none.", "With a U, an order of the d orbitals can distort a crystal far more than it really does."], "values": {"refractive_index_at_long_wavelengths": 1.73, "electronic_permittivity": 2.98, "refractive_index_at_589_nm": 1.74, "refractive_index_at_589_nm_by_polarisation": {"at 22° from a": 1.73, "at 25° from c": 1.75, "at 23° from b": 1.76}, "birefringence_at_long_wavelengths": 0.025, "birefringence_at_589_nm": 0.028, "abbe_number": 59, "onset_of_direct_absorption_at_1_per_μm_eV": 4.99, "onset_above_band_gap_eV": 0.12, "onset_of_direct_absorption_at_10_per_μm_eV": 6.28, "direct_absorption_at_589_nm_per_μm": 0, "efficiency_of_an_ideal_solar_cell_0.5_μm_thick_by_direct_absorption_percent": 0.0}, "structure": {"cell": {"a": 4.496, "b": 5.277, "c": 5.306, "alpha": 103.89, "beta": 97.85, "gamma": 98.03}, "sites": [["Co", "2i", 0.4954, 0.3082, 0.6872], ["P", "2i", 0.0926, 0.7794, 0.7837], ["O", "1a", 0, 0, 0], ["O", "2i", 0.2126, 0.379, 0.376], ["O", "2i", 0.2757, 0.6173, 0.9258], ["O", "2i", 0.2803, 0.9233, 0.624]], "relaxed_in": "r²SCAN+U (U = 2.3 eV on Co)", "starting_structure": "a calculated one from the Materials Project"}, "ground_state": {"method": "r²SCAN+U", "program": "dft", "energy_above_hull_meV_per_atom": 8, "magnetic_order": "antiferromagnetic"}, "notes_on_the_results": {"notes": ["Every transition is moved up by 1.18 eV, which makes the least direct gap 4.95 eV, as in HSE06. The band gap in HSE06 is 4.87 eV, and without phonons nothing is absorbed between the two.", "The transition across r²SCAN+U's least direct gap is weak: its Kane energy 2|p|²/m is 0.02 eV, as a mean over polarisations. No transition at that point up to 3.0 eV higher has a mean Kane energy of 1 eV.", "Some polarisation reaches 1 per μm at 4.95 eV, and at 5.58 eV all of them do, a spread of 0.62 eV.", "Up to 12 eV, the mean ε₂, smoothed, has a peak of 0.95 at 6.8 eV.", "The remaining notes are on the crystal's structure and ground state.", "The crystal's relaxation began in space group C2/m with 11 atoms in the primitive cell, and didn't keep that symmetry.", "The crystal lies 8 meV per atom above another structure of this formula, a measured one (COD 2006658) in space group P2_1/c."]}, "run_times": {"this_property": ["HSE06 single point with band energies (22 atoms, 24 k-points, bands at 2 k-points, spin-polarised): 6.4 min on 16 vCPUs (AMD EPYC).", "r²SCAN+U single point with independent-particle optics, 2 runs (22 atoms, 168 k-points, spin-polarised): 53 s (1 k-point for the optics, 55 empty bands) and 14 min (77 empty bands) on 16 vCPUs (AMD EPYC).", "Together these used 5.6 vCPU-hours."]}}